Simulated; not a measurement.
{"formula": "NaSrI2Br", "space_group": "P2_1/m", "property": "spin–orbit splittings at the band edges", "method": {"name": "r²SCAN with spin–orbit coupling", "program": "dft", "known_error": "In our tests on 11 semiconductors with no atom heavier than tellurium, r²SCAN's split-off energies were typically 5% under the measured ones (in Carrier and Wei, arXiv:cond-mat/0403409), while its gaps are usually too narrow, and its spin splittings have had only one test against measurement (Sakano et al., arXiv:1205.3005)."}, "notes": ["The bands, and so the gap, were made self-consistent with spin–orbit coupling, with no atom moved.", "The crystal has an inversion, which with time reversal keeps every level twofold, so no band's spins are split.", "The remaining notes are on the crystal's structure and ground state.", "The gap of a halide in r²SCAN+rVV10 is typically 25 to 35% too narrow, by our tests.", "With spin–orbit coupling a gap in r²SCAN+rVV10 is usually too narrow, so it needn't be nearer the real one than the gap without."], "structure": {"cell": {"a": 7.649, "b": 4.624, "c": 11.023, "beta": 86.58}, "sites": [["Na", "2e", 0.2306, 0.25, 0.0105], ["Sr", "2e", 0.609, 0.25, 0.6555], ["I", "2e", 0.5754, 0.25, 0.1639], ["I", "2e", 0.9331, 0.25, 0.8277], ["Br", "2e", 0.2781, 0.25, 0.5092]], "relaxed_in": "r²SCAN+rVV10", "starting_structure": "a calculated one from the Alexandria database"}, "values": {"r²SCAN_gap_without_the_coupling_eV": 4.42, "r²SCAN_gap_with_the_coupling_eV": 4.14, "valence_top_at": "Γ", "conduction_bottom_at": "Γ", "valence_spin_splitting_meV": 0, "valence_spin_splitting_coefficient_α_eV_Å": 0, "conduction_spin_splitting_meV": 0, "conduction_spin_splitting_coefficient_α_eV_Å": 0}, "ground_state": {"method": "r²SCAN+rVV10", "program": "dft", "energy_above_hull_meV_per_atom": 62, "magnetic_order": "none"}, "notes_on_the_results": {"notes": ["Without the coupling, neither edge is a threefold level that lies clear of the other bands, so no split-off energy is given."]}, "run_times": {"this_property": ["r²SCAN single point, 2 runs (10 atoms): 13 s (24 k-points) and 31 s (108 k-points) on 4 vCPUs (Intel Xeon).", "r²SCAN single point with band energies (10 atoms, 24 k-points, bands at 68 k-points): 12 s on 16 vCPUs (Intel Xeon).", "r²SCAN single point with band energies (10 atoms, 24 k-points, bands at 5 k-points): 15 s on 4 vCPUs (Intel Xeon).", "r²SCAN+SOC single point with band energies (10 atoms, 24 k-points, with a search for the band edges over many further k-points): 16 s on 16 vCPUs (Intel Xeon).", "Together these used 11 vCPU-minutes."]}}